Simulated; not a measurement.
{"formula": "Al10Si2O19", "space_group": "Pm", "property": "second-order optical susceptibility", "method": {"name": "r²SCAN perturbation theory to third order, for the electrons at low frequency with the ions held", "program": "The DFT code, with our own scripts for the figures over directions", "known_error": "In our tests on 17 crystals with gaps over 1.5 eV in r²SCAN, a main entry was typically 15% from the one measured with infrared light and at worst 3 times it, in NaNO₂, and small entries were far rougher."}, "notes": ["The response has local fields but no excitons, and keeps r²SCAN's own gap, which is about 4.7 eV on its k-mesh, though a mesh can miss the band edges.", "d is half of χ⁽²⁾, in Voigt's notation with x, y and z along a, b and c. Symmetry, and Kleinman's at low frequency, gives the entries that aren't listed, and all change sign in the inverted crystal.", "A powder's d is Kurtz and Perry's root mean square over orientations, which ignores phase matching. The largest d is a size, without its sign.", "Miller's ratio is the powder's d over the cube of the mean linear susceptibility.", "The remaining notes are on the crystal's structure and ground state.", "The gap in r²SCAN is typically 20 to 30% too narrow, by our tests."], "caution": "The crystal's structure or ground state is in some doubt; see the notes after the results.", "values": {"powder_d_pm_per_V": 0.13, "largest_d_with_pump_and_harmonic_polarised_alike_pm_per_V": 0.26, "light_polarised_for_that_d": "at θ = 11° from z and φ = 180° from x", "d_pm_per_V": {"d33": 0.23, "d32": -0.11, "d13": -0.09, "d31": -0.08, "d11": -0.03, "d12": -0.01}, "refractive_indices_for_light_polarised": {"at θ = 57° from z and φ = 180° from x": 1.605, "at θ = 33° from z and φ = 0° from x": 1.621, "along b": 1.644}, "miller_ratio_pm_per_V": 0.03}, "structure": {"cell": {"a": 7.446, "b": 2.896, "c": 16.071, "beta": 90.77}, "sites": [["Al", "1a", 0, 0, 0], ["Al", "1a", 0.0021, 0, 0.4744], ["Al", "1a", 0.0975, 0, 0.2963], ["Al", "1a", 0.1961, 0, 0.7312], ["Al", "1a", 0.5888, 0, 0.0204], ["Al", "1a", 0.6997, 0, 0.3159], ["Al", "1b", 0.3169, 0.5, 0.8974], ["Al", "1b", 0.3697, 0.5, 0.4115], ["Al", "1b", 0.8456, 0.5, 0.1585], ["Al", "1b", 0.8623, 0.5, 0.6374], ["Si", "1a", 0.4932, 0, 0.5828], ["Si", "1a", 0.693, 0, 0.8464], ["O", "1a", 0.1811, 0, 0.9324], ["O", "1a", 0.2323, 0, 0.4566], ["O", "1a", 0.347, 0, 0.6514], ["O", "1a", 0.4783, 0, 0.858], ["O", "1a", 0.5186, 0, 0.3842], ["O", "1a", 0.6947, 0, 0.6243], ["O", "1a", 0.7127, 0, 0.1102], ["O", "1a", 0.78, 0, 0.9413], ["O", "1a", 0.9135, 0, 0.3719], ["O", "1a", 0.986, 0, 0.6801], ["O", "1a", 0.9796, 0, 0.2033], ["O", "1b", 0.213, 0.5, 0.7909], ["O", "1b", 0.2241, 0.5, 0.3146], ["O", "1b", 0.469, 0.5, 0.9965], ["O", "1b", 0.4888, 0.5, 0.5296], ["O", "1b", 0.6991, 0.5, 0.2562], ["O", "1b", 0.7496, 0.5, 0.8023], ["O", "1b", 0.9376, 0.5, 0.5295], ["O", "1b", 0.9916, 0.5, 0.0575]], "relaxed_in": "r²SCAN", "starting_structure": "a calculated one from the Materials Project"}, "ground_state": {"method": "r²SCAN", "program": "dft", "energy_above_hull_meV_per_atom": 75, "magnetic_order": "none"}, "notes_on_the_results": {"notes": ["The remaining notes are on the crystal's structure and ground state.", "Learned potentials relaxed some other structures of this formula and put them higher, and DFT didn't calculate them, so one may still be lower."]}, "run_times": {"this_property": ["r²SCAN DFPT Raman tensors and χ⁽²⁾ with their ground state (31 atoms, 18 k-points, 48-point k-mesh for the density and further k-points of its own for the field's response): 98 s on 16 vCPUs (AMD EPYC)."]}}